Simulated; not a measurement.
{"formula": "W2Co3Rh3", "space_group": "Amm2", "property": "relaxed structure and formation energy", "method": {"name": "r²SCAN", "program": "dft", "known_error": "On magnetic metals in our tests, it missed measured formation enthalpies by 0.08 eV per atom and volumes by 2% on average. Its competing phases and elements may have used any of our builds. Put on one zero, their energies agreed within 0.13 meV per atom in nine of ten, but about one magnetic run in fifty ended in another state."}, "notes": ["A learned potential took the relaxation's first steps, and DFT finished it. No distortion of lower symmetry was looked for, except any that an order of spins or orbitals brings, so the crystal may be unstable against one.", "The values with spin–orbit coupling rest on a further run, with no atom moved and the spins started along c. All the others leave it out.", "The hull is built from a list of measured and predicted phases of these elements, in the same method. Most of those were relaxed by a learned potential and then loosely by DFT, which in a few left the potential's cell as it was.", "In our tests the cohesive energies of 22 transition metals missed by 0.4 eV per atom on average, and a compound carries its elements' errors in proportion.", "The states at the Fermi level are averaged over about 0.1 eV.", "A label such as W1 counts that element's sites, in the structure's order.", "The formation energy is relative to bcc W, ferromagnetic fcc Co (lower in r²SCAN than its usual form) and fcc Rh.", "Our list of phases has no other structure of this formula, so none was compared.", "r²SCAN puts the magnetic metals Cr, Fe and Co too low in energy beside many of their compounds, so one that has been made can seem unstable, most of all where that element is among its competing phases. In our tests, the formation energies of CoSb, Co₂P, Zr₂Co, HfCo₂, FeGe, FeSi and Cr₃Si lay about 0.1 to 0.2 eV per atom above measured ones, but those of Pt's alloys with Cr or Fe (CrPt₃, FePt, FePt₃ and Fe₃Pt) lay about as far below.", "r²SCAN can give a metal moments that are too large, or that the real one lacks, and can choose the wrong order."], "structure": {"cell": {"a": 4.27, "b": 5.331, "c": 9.126}, "sites": [["W", "2a", 0, 0, 0], ["W", "2b", 0.5, 0, 0.3356], ["Co", "2a", 0, 0, 0.4964], ["Co", "4e", 0.5, 0.2457, 0.5784], ["Rh", "2b", 0.5, 0, 0.8312], ["Rh", "4d", 0, 0.2487, 0.7419]], "relaxed_in": "r²SCAN", "before_relaxation": {"source": "a calculated one from the Open Quantum Materials Database", "space_group": "Amm2", "cell": {"a": 4.257, "b": 5.359, "c": 9.202}, "sites": [["W", "2a", 0, 0, 0], ["W", "2b", 0.5, 0, 0.3384], ["Co", "2a", 0, 0, 0.4974], ["Co", "4e", 0.5, 0.2439, 0.5755], ["Rh", "2b", 0.5, 0, 0.8283], ["Rh", "4d", 0, 0.2494, 0.7408]]}}, "values": {"formation_energy_eV_per_atom": -0.066, "energy_above_hull_meV_per_atom": 83, "cohesive_energy_eV_per_atom": 5.87, "band_gap_eV": 0.0, "states_at_fermi_level_per_eV_per_atom": 0.68, "unenhanced_sommerfeld_coefficient_mJ_per_K2_per_mol_of_atoms": 1.61, "density_g_per_cm3": 13.64, "volume_Å3_per_atom": 12.98, "magnetic_order": "antiferromagnetic", "kind_of_order_is_decided_in_this_method": true, "net_moment_μB_per_formula_unit": 0.0, "formation_energy_with_spin_orbit_eV_per_atom": -0.059, "band_gap_with_spin_orbit_eV": 0.0, "states_at_fermi_level_with_spin_orbit_per_eV_per_atom": 0.69, "dimensions_of_bonding": 3, "is_polar": true, "nearest_neighbours_Å": {"W–Co": 2.57, "W–Rh": 2.58, "Co–Rh": 2.6}, "neighbours": {"W1": "6 Rh (2 at 2.58, 2 at 2.63 and 2 at 2.70 Å) and 6 Co (4 at 2.63 and 2 at 2.67 Å) [anticuboctahedron]", "W2": "6 Co (2 at 2.57, 2 at 2.59 and 2 at 2.71 Å) and 6 Rh (4 at 2.66 and 2 at 2.67 Å) [anticuboctahedron]", "Co1": "4 W (2 at 2.59 and 2 at 2.67 Å), 4 Rh (2 at 2.60 and 2 at 2.68 Å) and 4 Co at 2.61 Å [anticuboctahedron]", "Co2": "4 W (1 at 2.57, 2 at 2.63 and 1 at 2.71 Å), 4 Rh (2 at 2.60, 1 at 2.63 and 1 at 2.65 Å) and 4 Co (2 at 2.61, 1 at 2.62 and 1 at 2.71 Å) [anticuboctahedron]", "Rh1": "4 Co (2 at 2.63 and 2 at 2.65 Å), 4 W (2 at 2.63 and 2 at 2.67 Å) and 4 Rh at 2.64 Å [anticuboctahedron]", "Rh2": "4 W (1 at 2.58, 2 at 2.66 and 1 at 2.70 Å), 4 Co (3 at 2.60 and 1 at 2.68 Å) and 4 Rh (2 at 2.64, 1 at 2.65 and 1 at 2.68 Å) [anticuboctahedron]"}, "shortest_distances_of_other_pairs_Å": {"W–W": 3.73}, "lowest_mixture_of_other_formulas": [{"formula": "WRh2", "space_group": "Pnma", "share_of_atoms": 0.562, "formation_energy_eV_per_atom": -0.264, "structure_is_from": "Alexandria"}, {"formula": "Co", "share_of_atoms": 0.375}, {"formula": "W", "share_of_atoms": 0.062}], "energy_above_that_mixture_meV_per_atom": 83}, "run_times": {"relaxation_and_ground_state": ["The learned potential PET-OMat, first guess at the structure, which DFT may not use (8 atoms): 9 s on 4 vCPUs (Intel Xeon).", "r²SCAN single point, 7 runs (8 atoms): from 24 s (96 k-points, spin-polarised) to 56 s (480 k-points, spin-polarised, light settings) on 4 vCPUs (Intel Xeon), summing to 4.8 min.", "r²SCAN single point, 12 runs (spin-polarised): from 11 s (8 atoms, 420 k-points, light settings) to 62 s (16 atoms, 256 k-points, light settings) on 16 vCPUs, summing to 7.7 min.", "r²SCAN relaxation, 3 runs (spin-polarised, 5 steps): from 30 s to 85 s (both of those: 16 atoms, 180 k-points) on 16 vCPUs (Intel Xeon), summing to 2.6 min.", "r²SCAN single point with band energies (16 atoms, 432 k-points, bands at 210 k-points, spin-polarised): 2.3 min on 16 vCPUs (Intel Xeon).", "r²SCAN single point with density of states (16 atoms, 108 k-points, 864-point k-mesh for the density of states, spin-polarised): 82 s on 16 vCPUs (Intel Xeon).", "r²SCAN+SOC single point with density of states (16 atoms, 108 k-points, 864-point k-mesh for the density of states): 3.1 min on 16 vCPUs (Intel Xeon).", "Together these used 4.9 vCPU-hours."]}}